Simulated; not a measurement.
{"property": "capture of carriers at a defect's level", "host": "wurtzite GaN", "formula": "GaN", "space_group": "P6_3mc", "defect": "Hg on a site of Ga", "symbol": "Hg_Ga", "level": "(+1/0)", "series": ["Capture at the levels of Hg_Ga in wurtzite GaN", "Capture at the (+1/0) level of Hg_Ga in wurtzite GaN, alone and with a neighbouring defect", "Capture at the (+1/0) level of defects on a site of Ga in wurtzite GaN", "Capture at the (+1/0) level of Hg on a cation's site, in several hosts"], "method": "Every value is calculated by DFT, and not measured, in our plane-wave PAW DFT code. Each is under its method's name: the screened hybrid HSE06; DD-r²SCAN, which is r²SCAN with a share of 1/ε∞ = 0.184 of unscreened exact exchange; the middle-range hybrid HISS; or plain r²SCAN, whose gap is too narrow. The cell has 156 sites, on r²SCAN's lattice, with one mean-value k-point and smooth cutoffs centred on 480 eV (HSE06 and HISS) and 510 eV (DD-r²SCAN and r²SCAN). Each charge's start came from a search of many sites, shapes and spins in r²SCAN and HSE06. HSE06 relaxed those starts. To find two states that a downhill path joins, one charge's structure is then given the other charge and relaxed. Each method relaxed both states at those spins, and followed each along the line through the minima, with closed shells kept unpolarised. Lower electronic states were searched for at both minima's structures, and not at the other points. The points take a looser SCF tolerance than the default, which moved a test's energy by under 0.2 meV. Where the carrier leaves its orbital on the defect, the difference of the two curves is extended as a straight line. Levels have Kumagai and Oba's correction (Phys. Rev. B 89, 195205), and count from that method's own band edges. The ions beyond the cell are added, as a second vibration that a point charge displaces, to the relaxation energies, Huang–Rhys factors, light, barriers and cross-sections. Cross-sections follow Alkauskas, Yan and Van de Walle (Phys. Rev. B 90, 075202), on each method's anharmonic curves. All take HSE06's electron–phonon coupling with the bands within 26 meV of the edge, uncorrected for the cell's charge, and a point charge's Sommerfeld factor at HSE06's harmonic mean mass. That analysis is by our own code. There is no spin–orbit coupling, dispersion term, vibrational entropy or narrowing of the gap by vibrations.", "lab_check": {"result": "This kind missed most of the marks that were set before it was compared with measurements. Only its levels passed. The figures are HSE06's, mostly for Si, Ge and GaN, and no gate oxide or silicon nitride was checked.", "levels": "Passed in HSE06 and DD-r²SCAN, and missed in the other two. 55 of 57 were found, and missed by 0.13 eV on average (10% of the gap), and by up to 0.67. DD-r²SCAN's missed by 0.13, HISS's by 0.18 and r²SCAN's by 0.28. Differences within a host missed by 0.14 eV, which is 90% of their mean size, though those over 0.2 eV had the right sign in 93% of pairs. The only three in oxides (Ga₂O₃ and ZnO) were all about 0.4 eV too shallow (34 to 71% of their depth). HSE06's gaps of GaN and AlN are 8% too narrow, and the other hybrids' 5 to 16% too wide. Oxides' gaps may be further off.", "relaxation_energies": "Missed. 20 were too large by 0.17 eV on average (53% of the measured mean), as an offset and not a factor, and the other hybrids' were larger still. In GaN about 0.07 eV of that comes from how the measured ones are defined. Changes within a host were good to 28%, and those over 0.1 eV had the right sign in 96% of pairs. Ten phonon energies were 37% too low, largely as they leave out the ions beyond the cell.", "light": "Missed. All 16 energies were too low, by 0.45 eV on average (17%; DD-r²SCAN's missed by 12% and HISS's by 11%) and by up to 1.3 in ZnO, though changes over 0.2 eV within a host all had the right sign. Ten widths in GaN were within 11% on average, but their order was unreliable.", "cross_sections": "Missed badly. 30 of 44 got a value. The 16 that release under three times their relaxation energy were off by a median factor of 10, and by up to 10⁵. The other 14 were off by a median factor of about 6,000, and by up to 10¹⁰ or more, nearly all too low, as were all 7 at attractive centres.", "barriers": "Missed. The cross-sections' own had a value for only 11, which missed by 0.02 eV on average, or as much as their size. Of the 16 classical barriers on the curves, 8 were under 0.1 eV, and the rest were 0.12 to 2.3 eV. So a high barrier or a small cross-section here doesn't show that the real capture is slow."}, "known_error": "A random sample, of 69 levels of 25 defects, was repeated in HSE06 in a cell about twice as large, at one k-point. In gaps over 2 eV the levels moved by 0.3% of the gap on average, the relaxation energies by 1.5% of their mean and the barriers by 5% of theirs. In narrower gaps those were 1.3%, 7% and 27%, the last mostly in a few cases. Cross-sections typically moved under twofold, but at worst by over 10⁵ (in Ge). By the later, fuller set of those repeats, about one in nine distances between the minima, and one in seven Huang–Rhys factors, moved by 10% or more. Searching 26 crossings in all coordinates changed their barriers by about 20% of their mean, and lowered 5 by over 0.1 eV. In a small cell, VASP's HSE06 repeated 172 sums of the two relaxation energies to 0.3% of their mean in the wider gaps, and to 0.5% in the narrower. In one more it ended in another electronic state, and was 55% higher. A barrier that rests on an extended curve is rough. Searching 47 defects again, with three times the random moves, found a state that was over 0.1 eV lower at 5 of their 154 stable charges (3%), all in oxides.", "definitions": "Q is the mass-weighted distance along the straight line from the higher charge's minimum (x = 0) to the lower's (x = 1). A charge's relaxation energy is its energy at the other's structure above its own minimum. Its phonon energy is from the cell's curvature along Q about that minimum, and its Huang–Rhys factor counts the phonons in its relaxation. A barrier on the curves is the least classical energy at which the two states meet, with the carrier at its band's edge. Tunnelling or a crossing off the line can make a real activation energy far lower, and a repulsive centre's field adds to it. Marcus's is (released − λ)²/4λ, for the mean relaxation energy λ, where the two are within twofold. A capture is inverted if it releases more than the final charge's relaxation energy. Light's energies are vertical ones, between the level and that band's edge. They're given where they lie in the gap and both charges keep the carrier on the defect, and don't show that it glows. A width is at half height, for a Gaussian. It takes one vibration along the line for all those in the cell, and so is narrower than they would give wherever soft and stiff ones both take part. A cross-section is for direct capture by many phonons alone, into one final structure, and is the coefficient over √(3kT/m), with the density-of-states mass. It leaves out capture through excited or hydrogen-like states, other vibrations, Auger capture and light, so a real one can be far larger. The carrier is taken to be in its band, though many oxides trap holes by themselves. A host's atom between the sites, with an empty site beside it, has sometimes just swung aside by about 1 Å, with its bonds whole. A small v is a vacancy.", "notes_with_values_in_HSE06_unless_they_name_another_method": ["Some of these results are doubtful; see the notes after them."], "band_gap_eV": {"HSE06": 3.21, "DD-r²SCAN": 3.69, "HISS": 4.06, "r²SCAN": 2.36}, "level_above_valence_band_eV": {"HSE06": 0.21, "DD-r²SCAN": 0.46, "HISS": 0.48, "r²SCAN": -0.03}, "distance_between_the_minima_u½Å": {"HSE06": 2.27, "DD-r²SCAN": 2.69, "HISS": 3.33, "r²SCAN": 1.13}, "longest_move_of_an_atom_Å": {"HSE06": 0.14, "DD-r²SCAN": 0.17, "HISS": 0.21, "r²SCAN": 0.06}, "part_of_each_relaxation_energy_from_ions_beyond_the_cell_eV": 0.14, "states": [{"charge": 1, "net_spin_μB": 2, "structure_in_HSE06": "One Hg lies on a 4-fold site of Ga, with 4 N at 2.11 to 2.28 Å.", "relaxation_is_a_rough_one_from_an_extended_curve_in": "r²SCAN", "relaxation_energy_eV": {"HSE06": 0.33, "DD-r²SCAN": 0.38, "HISS": 0.49, "r²SCAN": 0.2}, "phonon_energy_meV": {"HSE06": 18, "DD-r²SCAN": 17, "HISS": 16, "r²SCAN": 19}, "Huang_Rhys_factor": {"HSE06": 12.0, "DD-r²SCAN": 15.0, "HISS": 23.0, "r²SCAN": 4.5}}, {"charge": 0, "net_spin_μB": 1, "structure_in_HSE06": "One Hg lies on a 4-fold site of Ga, with 4 N at 2.17 to 2.31 Å.", "relaxation_energy_eV": {"HSE06": 0.42, "DD-r²SCAN": 0.49, "HISS": 0.66, "r²SCAN": 0.22}, "phonon_energy_meV": {"HSE06": 22, "DD-r²SCAN": 21, "HISS": 21, "r²SCAN": 24}, "Huang_Rhys_factor": {"HSE06": 14.0, "DD-r²SCAN": 18.0, "HISS": 26.0, "r²SCAN": 4.7}}], "electron_capture": {"reaction": "Hg_Ga(+1) + e⁻ → Hg_Ga(0)", "centre": "attractive", "energy_released_eV": {"HSE06": 3.0, "DD-r²SCAN": 3.23, "HISS": 3.58, "r²SCAN": 2.4}, "barrier_rests_on_an_extended_curve_in": "HSE06, DD-r²SCAN, HISS and r²SCAN", "barrier_on_the_curves_eV": {"HSE06": "over 2.5", "DD-r²SCAN": "over 2.5", "HISS": "over 2.5", "r²SCAN": "over 2.5"}, "Marcus's_barrier_eV": {"HSE06": "over 2.5", "DD-r²SCAN": "over 2.5", "HISS": "over 2.5", "r²SCAN": "over 2.5"}, "emitted_light_eV": {"HSE06": 2.58, "DD-r²SCAN": 2.73, "HISS": 2.92, "r²SCAN": 2.18}, "its_width_at_0_K_eV": {"HSE06": 0.33, "DD-r²SCAN": 0.34, "HISS": 0.36}, "absorbed_light_that_frees_the_carrier_eV": {"DD-r²SCAN": 3.6}, "doubts_on_the_cross_section": "In HSE06 the capture releases over three times its relaxation energy, where one vibration gives far too little, and other routes usually take over. An attractive centre often captures much faster through its hydrogen-like states.", "direct_multiphonon_cross_section_at_300_K_cm²": {"HSE06": "under 1e-24", "DD-r²SCAN": "under 1e-24", "HISS": "under 1e-24", "r²SCAN": "under 1e-24"}, "in_HSE06": {"coupling_eV_per_u½Å": 0.016, "coupling_taken_at": "Hg_Ga(0)", "Sommerfeld_factor_at_300_K": 7.4}}, "hole_capture": {"reaction": "Hg_Ga(0) + h⁺ → Hg_Ga(+1)", "centre": "neutral", "energy_released_eV": {"HSE06": 0.21, "DD-r²SCAN": 0.46, "HISS": 0.48, "r²SCAN": -0.03}, "barrier_rests_on_an_extended_curve_in": "DD-r²SCAN", "barrier_on_the_curves_eV": {"HSE06": 0.01, "DD-r²SCAN": 0.01, "HISS": 0.0, "r²SCAN": 0.07}, "Marcus's_barrier_eV": {"HSE06": 0.02, "DD-r²SCAN": 0.0, "HISS": 0.0, "r²SCAN": 0.07}, "emitted_light_eV": {"DD-r²SCAN": 0.09}, "absorbed_light_that_frees_the_carrier_eV": {"HSE06": 0.64, "DD-r²SCAN": 0.96, "HISS": 1.14, "r²SCAN": 0.19}, "doubts_on_the_cross_section": "A value over 3.2e-14 cm² passes what s-wave scattering allows at 300 K, so it only shows that the capture is very fast.", "direct_multiphonon_cross_section_at_300_K_cm²": {"HSE06": 2.9e-14, "DD-r²SCAN": 4.9e-14, "HISS": 8.5e-14, "r²SCAN": 4.3e-16}, "its_range_among_the_hybrids_in_decades": 0.5, "in_HSE06": {"coupling_eV_per_u½Å": 0.041, "coupling_taken_at": "Hg_Ga(+1)", "Sommerfeld_factor_at_300_K": 1.0, "coefficient_at_300_K_cm³_per_s": 2.9e-07, "cross_section_cm²": {"150 K": 4.7e-14, "450 K": 2.1e-14}, "its_activation_energy_near_300_K_eV": -0.02}}, "agreement_between_methods": {"the_level_lies": {"in the gap's lower half": "HSE06, DD-r²SCAN and HISS", "outside the gap": "r²SCAN"}, "the_lower_barrier_on_the_curves_is": {"the hole's": "HSE06, DD-r²SCAN, HISS and r²SCAN"}, "the_electron's_capture_is": {"inverted": "HSE06, DD-r²SCAN, HISS and r²SCAN"}, "the_hole's_capture_is": {"not inverted": "HSE06, HISS and r²SCAN", "inverted": "DD-r²SCAN"}, "range_of_λ_among_the_hybrids_as_percent_of_its_mean": 43}, "atoms_in_HSE06": {"orbital_that_takes_the_carrier": "By Löwdin's projections at x = 0.5 and one k-point, which can make like atoms differ, it has 35% on N3 (mostly p), 12% on N2 (mostly p), 9% on N1 (mostly p) and 9% on Hg1 (mostly d), and 8% on the half of the atoms that is furthest from the defect.", "bonds_and_near_distances_that_change_most_Å_from_+1_to_0": ["N3–Hg1 2.280 → 2.172", "N1–Hg1 2.110 → 2.174", "N2–Hg1 2.114 → 2.173", "N3–Ga3 1.947 → 1.898", "N3–Ga4 1.945 → 1.899", "N2–Ga1 1.943 → 1.899"], "columns": "atom | place at x = 0, in Å from the defect's middle | move to x = 1, in Å | moments at x = 0 and 1, in μB | Bader charges likewise", "nearest_atoms": ["Hg1 | 0.00 0.00 0.00 | -0.12 -0.07 0.01 | 0.20 0.11 | 0.80 0.75", "N1 | -0.16 2.02 -0.61 | 0.05 0.00 0.00 | 0.13 0.04 | -1.49 -1.56", "N2 | 1.67 -1.15 -0.60 | 0.03 0.04 0.00 | 0.15 0.05 | -1.48 -1.56", "N3 | -1.90 -1.10 -0.62 | -0.02 -0.01 0.01 | 0.48 0.05 | -1.33 -1.56", "N4 | -0.12 -0.07 2.28 | 0.00 0.00 0.03 | 0.49 0.51 | -1.32 -1.32", "Ga1 | 3.13 -0.08 0.10 | 0.00 0.01 -0.01 | 0.01 0.00 | 1.69 1.70", "Ga2 | -1.73 -1.00 -2.57 | -0.01 -0.01 0.05 | 0.01 0.01 | 1.69 1.69", "Ga3 | -3.36 -0.04 0.11 | 0.01 -0.04 -0.02 | 0.01 0.00 | 1.69 1.70", "Ga4 | -1.71 -2.89 0.11 | -0.03 0.02 -0.02 | 0.01 0.00 | 1.70 1.70"]}, "curves_in_HSE06": {"columns": "x | Q in u½Å | the cell's energy in eV above its own minimum, of Hg_Ga(+1) | of Hg_Ga(0). Brackets mark a point that the curve leaves out, as one charge's electrons are changing their state there or before it, and a dash one that wasn't obtained.", "points": ["-3.54 | -8.04 | 2.605 | –", "-2.61 | -5.93 | 1.404 | –", "-1.71 | -3.90 | 0.602 | –", "-0.84 | -1.90 | 0.143 | (0.623)", "0.00 | 0.00 | 0.000 | 0.278", "0.25 | 0.57 | 0.012 | 0.160", "0.50 | 1.14 | 0.049 | 0.073", "0.75 | 1.71 | 0.109 | 0.019", "1.00 | 2.27 | 0.188 | 0.000", "1.69 | 3.85 | (0.468) | 0.152", "2.36 | 5.37 | – | 0.619", "3.01 | 6.85 | – | 1.419", "3.67 | 8.34 | – | 2.622"]}, "host_crystal": {"primitive_cell_Å": ["3.1839 0.0000 0.0000", "-1.5920 2.7574 0.0000", "0.0000 0.0000 5.1846"], "supercell_matrix": [[3, -1, 1], [-2, -3, 2], [1, -2, -2]], "nearest_image_Å": 12.6, "means_over_directions_in_r²SCAN": {"optical_permittivity": 5.43, "static_permittivity": 9.95, "mean_longitudinal_optical_phonon_meV": 91}, "masses_of_one_band_and_valley_in_HSE06": {"electron": {"density_of_states": 0.2, "harmonic_mean": 0.2}, "hole": {"density_of_states": 1.4, "harmonic_mean": 0.51}}}, "notes_on_the_results": {"notes_with_values_in_HSE06_unless_they_name_another_method": ["In r²SCAN the level lies outside the gap, so one of the two charges would give up its carrier to a band.", "In r²SCAN the carrier changes its orbital on the defect between the minima. The curves keep to one orbital, so barriers beyond that change are less sure."]}, "run_times": ["HSE06 relaxation and search for lower electronic states in our DFT code, 3 runs (156 atoms): 24 to 35 s each on one H200.", "HSE06 in our DFT code: both charges' relaxations, the points of both curves, and the searches for lower electronic states (156 atoms): 195 s on one H200.", "HSE06 relaxation of the perfect supercell, and band edges in the primitive cell, in our DFT code (156 atoms): 19 s on one H200.", "HSE06 electron–phonon couplings with the band edges in our DFT code (156 atoms): 169 s on one H200.", "DD-r²SCAN in our DFT code: both charges' relaxations, the points of both curves, and the searches for lower electronic states (156 atoms): 239 s on one H200.", "DD-r²SCAN relaxation of the perfect supercell, and band edges in the primitive cell, in our DFT code (156 atoms): 17 s on one H200.", "HISS in our DFT code: both charges' relaxations, the points of both curves, and the searches for lower electronic states (156 atoms): 267 s on one H200.", "HISS relaxation of the perfect supercell, and band edges in the primitive cell, in our DFT code (156 atoms): 28 s on one H200.", "r²SCAN in our DFT code: both charges' relaxations, the points of both curves, and the searches for lower electronic states (156 atoms): 624 s on 32 vCPUs (AMD EPYC).", "r²SCAN relaxation of the perfect supercell, and band edges in the primitive cell, in our DFT code (156 atoms): 12 s on one H200."]}